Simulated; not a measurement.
{"formula": "RbKCO3", "space_group": "C2/c", "property": "spin–orbit splittings at the band edges", "method": {"name": "r²SCAN with spin–orbit coupling", "program": "dft", "known_error": "In our tests on 11 semiconductors with no atom heavier than tellurium, r²SCAN's split-off energies were typically 5% under the measured ones (in Carrier and Wei, arXiv:cond-mat/0403409), while its gaps are usually too narrow, and its spin splittings have had only one test against measurement (Sakano et al., arXiv:1205.3005)."}, "notes": ["The bands, and so the gap, were made self-consistent with spin–orbit coupling, with no atom moved.", "The crystal has an inversion, which with time reversal keeps every level twofold, so no band's spins are split.", "The remaining notes are on the crystal's structure and ground state.", "The gap in r²SCAN is typically 20 to 30% too narrow, by our tests."], "values": {"r²SCAN_gap_without_the_coupling_eV": 4.56, "r²SCAN_gap_with_the_coupling_eV": 4.56, "valence_top_at": "Γ", "conduction_bottom_at": "Γ", "valence_spin_splitting_meV": 0, "valence_spin_splitting_coefficient_α_eV_Å": 0, "conduction_spin_splitting_meV": 0, "conduction_spin_splitting_coefficient_α_eV_Å": 0}, "structure": {"cell": {"a": 5.828, "b": 10.193, "c": 6.679, "beta": 97.56}, "sites": [["Rb", "4e", 0, 0.332, 0.25], ["K", "4a", 0, 0, 0], ["C", "4e", 0, 0.6654, 0.25], ["O", "4e", 0, 0.7922, 0.25], ["O", "8f", 0.1787, 0.3978, 0.705]], "relaxed_in": "r²SCAN", "starting_structure": "a calculated one, made by putting other elements into a structure from the Materials Project or the Crystallography Open Database and relaxing it with the learned potential PET-OMat"}, "ground_state": {"method": "r²SCAN", "program": "dft", "energy_above_hull_meV_per_atom": 0, "magnetic_order": "none"}, "notes_on_the_results": {"notes": ["Without the coupling, neither edge is a threefold level that lies clear of the other bands, so no split-off energy is given."]}, "run_times": {"this_property": ["r²SCAN+SOC single point with band energies (12 atoms, 60 k-points, with a search for the band edges over many further k-points): 7 s on 16 vCPUs (AMD EPYC)."]}}